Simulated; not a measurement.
{"formula": "Ti3SnO8", "space_group": "Immm", "property": "thermal expansion", "method": {"name": "harmonic phonons by finite displacements in r²SCAN", "program": "Our DFT code for the forces and phonopy 4.13 for the interpolation, with our own scripts for the force constants and sums", "known_error": "In our tests of r²SCAN, 11 of 136 crystals with a measured structure had an imaginary mode, and in 7 crystals whose lowest mode was at 20i to 73i cm⁻¹, VASP's lay within 9 cm⁻¹ of it."}, "notes": ["Wavevectors q are in the reciprocal axes of the conventional cell.", "The values leave out spin–orbit coupling.", "The remaining notes are on the crystal's structure and ground state.", "Another structure of this formula, one from Alexandria in space group P2, lies 14 meV per atom below the crystal.", "The gap in r²SCAN is typically 20 to 30% too narrow, by our tests."], "caution": "Some of these results are doubtful; see the notes after them.", "structure": {"cell": {"a": 6.032, "b": 6.565, "c": 6.568}, "sites": [["Ti", "2a", 0, 0, 0], ["Ti", "4f", 0.2513, 0.5, 0], ["Sn", "2b", 0, 0.5, 0.5], ["O", "4i", 0, 0, 0.3072], ["O", "4j", 0.5, 0, 0.3105], ["O", "8n", 0.2384, 0.1997, 0]], "relaxed_in": "r²SCAN", "starting_structure": "an ordered model of a disordered alloy, made by putting other elements into a structure from the Materials Project or the Crystallography Open Database and relaxing it with the learned potential PET-OMat"}, "values": {"mean_linear_expansion_at_300_K_1e-6_per_K": null}, "ground_state": {"method": "r²SCAN", "program": "our DFT code", "energy_above_hull_meV_per_atom": 37, "magnetic_order": "none"}, "notes_on_the_results": {"notes": ["No expansion was calculated, since the quasi-harmonic approximation needs every phonon to be real.", "There are imaginary modes at 5 of the 5 wavevectors that were calculated. The lowest calculated mode is 93i cm⁻¹ at q = (1/2, 1/2, 0). It has 98% of its kinetic energy on Ti, and moves the atoms mostly along c. Ti moves furthest. So the crystal would distort at 0 K, unless zero-point motion prevents it. Heat can make such a structure stable, which harmonic phonons can't show."]}, "run_times": {"this_property": ["Our DFT code, r²SCAN single point (12 atoms, 6×6×6 k-mesh): 9 s on 4 vCPUs (AMD EPYC).", "Our DFT code, r²SCAN single point, 55 runs: from 7 s (12 atoms, 6×6×6 k-mesh) to 23 s (24 atoms, 108 k-points) on 16 vCPUs (AMD EPYC), summing to 15 min.", "Our DFT code, r²SCAN DFPT permittivity and Born charges with their ground state (12 atoms, 108 k-points, further k-points of its own for the field's response): 10 s on 16 vCPUs (AMD EPYC).", "phonopy, phonon spectrum and thermal properties from given force constants (12 atoms): 7 s on 4 vCPUs (AMD EPYC).", "phonopy, phonon density of states from given force constants (12 atoms): 12 s on 4 vCPUs (Intel Xeon).", "Together these used 4.0 vCPU-hours."]}}